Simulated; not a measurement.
{"formula": "BeTe", "space_group": "P4_2/mnm", "property": "Bader charges", "method": {"name": "r²SCAN, with Bader's analysis of the density", "program": "our DFT code", "known_error": "In our tests on over 100 crystals, our DFT code's and VASP's mean charges of an element differed by 0.01 e in the median, and by about 0.3 e at most, in perchlorates, where our DFT code's match a calculation with all the electrons."}, "notes": ["A Bader charge is not an oxidation state: in a salt it's usually smaller, and in an alloy it also counts how the atoms share the space.", "Our own script averages the atoms' charges, and gives any maximum of the density on a bond between two like atoms of a non-metal or metalloid to those atoms.", "The values leave out spin–orbit coupling.", "The remaining notes are on the crystal's structure and ground state.", "The gap in r²SCAN is typically 20 to 30% too narrow, by our tests.", "With spin–orbit coupling a gap in r²SCAN is usually too narrow, so it needn't be nearer the real one than the gap without."], "structure": {"cell": {"a": 6.883, "c": 4.013}, "sites": [["Be", "4f", 0.1694, 0.1694, 0], ["Te", "4g", 0.1902, 0.8098, 0]], "relaxed_in": "r²SCAN", "starting_structure": "a calculated one from the Alexandria database"}, "values": {"mean_charges_e": {"Be": 1.55, "Te": -1.55}, "mean_basin_volumes_Å3": {"Be": 3.1, "Te": 44.5}}, "ground_state": {"method": "r²SCAN", "program": "our DFT code", "energy_above_hull_meV_per_atom": 70, "magnetic_order": "none"}, "notes_on_the_results": {"notes": ["The remaining notes are on the crystal's structure and ground state.", "The crystal lies 70 meV per atom above another structure of this formula, one from the Materials Project in space group F-43m."]}, "run_times": {"this_property": ["Our DFT code, r²SCAN single point with Bader charges (8 atoms, 192 k-points): 19 s on 4 vCPUs (AMD EPYC)."]}}